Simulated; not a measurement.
{"formula": "Cs2Ac2ZrSe6", "space_group": "C2/m", "property": "doping limits", "method": {"name": "r²SCAN+rVV10 supercells of the charged native defects, at one k-point, corrected for their size, and set against HSE06's band edges", "program": "VASP 6.6.1, with our DFT code for the band edges and the permittivity, and pydefect 0.10.1 for the correction", "known_error": "Where two crystals' limits differed by 0.75 eV or more, the one with the lower value had reached the higher measured carrier density in 26 of 26 p-type pairs, mostly against three oxides, and 36 of 47 n-type ones, and in wide gaps the limits can be too hopeful by 0.7 eV or more."}, "notes": ["A limit is the Fermi level at which the first of these native defects costs nothing, and says nothing of whether a dopant dissolves or is shallow.", "The remaining notes are on the crystal's structure and ground state.", "The gap in r²SCAN+rVV10 is typically 20 to 30% too narrow, by our tests.", "With spin–orbit coupling a gap in r²SCAN+rVV10 is usually too narrow, so it needn't be nearer the real one than the gap without."], "values": {"host_band_gap_eV": 2.68, "p_type_limit_above_valence_band_eV": 1.56, "n_type_limit_below_conduction_band_eV": 0.35, "growth_for_these_limits": "the best for each doping"}, "structure": {"cell": {"a": 7.598, "b": 12.943, "c": 8.81, "beta": 107.26}, "sites": [["Cs", "4g", 0, 0.174, 0], ["Ac", "4h", 0, 0.334, 0.5], ["Zr", "2c", 0, 0, 0.5], ["Se", "4i", 0.2288, 0, 0.3124], ["Se", "8j", 0.2149, 0.149, 0.6884]], "relaxed_in": "r²SCAN+rVV10", "starting_structure": "a calculated one from the Alexandria database"}, "ground_state": {"method": "r²SCAN+rVV10", "program": "our DFT code", "energy_above_hull_meV_per_atom": 68, "magnetic_order": "none"}, "notes_on_the_results": {"notes": ["The limits are from vacancies of Cs, Ac, Zr and Se; interstitial Cs, Ac, Zr and Se; the antisites Se on Cs, Se on Ac, Se on Zr, Cs on Se, Ac on Se, Ac on Cs, Zr on Se, Zr on Cs, Zr on Ac, Cs on Ac and Ac on Zr. Net charges are in brackets, with any spin. With its electrons paired, each is taken at its usual charges, or, if it has none, at growing charges of both signs, up to one that is too great for it, and beyond 4 only as far as its ions' full charges lead. Unpaired electrons are tried where one of those states has a level for them. A listed state needn't be the defect's stable one anywhere in the gap, and at a high charge may include carriers that the host traps beside it. The supercell has 55 atoms, and its images lie 12.9 Å apart. There, at one mean-value k-point, away from Γ, VASP relaxed 143 defect structures with PBEsol, and then, with r²SCAN+rVV10, each defect's best at each charge that it held. A relaxation stops, often at its first step in the second functional, once it is predicted to gain under 4 meV more in the first or 8 meV in the second, and that gain is counted. One that runs out of steps may have up to 50 meV left. The size correction (after Kumagai and Oba) uses a static permittivity of 6.8 to 16.9 by axis.", "Aligned by the mean electrostatic potential, HSE06's valence-band top lies 0.27 eV below r²SCAN+rVV10's, and its conduction-band bottom 0.23 eV above r²SCAN+rVV10's, whose gap is 2.18 eV with the supercell's settings. These values leave out spin–orbit coupling, which narrows the ground state's gap by 0.14 eV. HSE06 can make a gap this wide too narrow, and both limits too hopeful. In our tests the limits were up to 0.7 eV too hopeful in main-group oxides and nitrides, and the gaps fell shortest in salts, while those of titanates and a tantalate were about right. The chemical potentials are bounded by the crystal's competing phases, calculated in our DFT code with r²SCAN+rVV10 at 0 K. Any lower form of its own formula is ignored. These energies put the crystal 68 meV per atom above its competing phases of other formulas, so it is taken as level with them, which narrows the chemical potentials' range or fixes them. No growth is in equilibrium with so unstable a crystal. Its own atoms' chemical potentials are on average 0.07 eV higher than those that are used, and one element's may be many times that, which could shift a limit either way.", "p-type limit: 1.56 eV, counted from the valence-band top into the gap. With the Fermi level there, interstitial Cs (+) costs nothing. This is with chemical potentials, counted from the elements at 0 K, of −2.18 eV for Cs, −5.29 eV for Ac, −4.08 eV for Zr and −0.47 eV for Se, in equilibrium with solid CsAcSe₂ from Alexandria, solid Ac₂ZrSe₅ (structure by analogy), solid Cs₂ZrSe₃ from the Materials Project and solid AcSe₂ (structure by analogy). The limit depends on how stable solid CsAcSe₂ and solid AcSe₂ really are, for which only a predicted structure was used.", "In that growth, with the Fermi level at the valence-band top, the formation energies, in the order in which the donors would pin it, are −1.56 eV for interstitial Cs (+), −1.02 eV for Zr on Ac (+), −1.91 eV for interstitial Ac (3+), −0.91 eV for Ac on Cs (2+), −0.74 eV for Zr on Ac (2+, spin 1/2), −1.04 eV for Cs on Se (3+), −0.98 eV for Ac on Se (5+), −0.77 eV for interstitial Zr (4+), −0.18 eV for the Se vacancy (2+), −0.21 eV for Zr on Cs (3+), 0.36 eV for Se on Ac (3+), 0.68 eV for Ac on Se (4+, spin 1/2), 0.56 eV for interstitial Zr (3+, spin 1/2), 0.47 eV for Cs on Se (2+, spin 1/2), 2.28 eV for Zr on Se (5+, spin 1/2), 1.42 eV for Se on Cs (3+), 1.00 eV for Se on Ac (2+, spin 1/2), 1.32 eV for Zr on Cs (2+, spin 1/2), 3.01 eV for Zr on Se (4+, spin 1), 2.34 eV for Ac on Se (3+, spin 1), 1.67 eV for Se on Cs (2+, spin 1/2), 1.13 eV for Se on Ac (+), 3.92 eV for Zr on Se (3+, spin 1/2), 1.33 eV for Ac on Cs (+, spin 1/2), 1.42 eV for Se on Cs (+), 4.28 eV for Ac on Se (2+, spin 1/2), 2.71 eV for Cs on Se (+), 5.65 eV for Zr on Se (2+, spin 2), 6.64 eV for Ac on Se (+, spin 1) and 7.81 eV for Zr on Se (+, spin 3/2). Where a defect costs more at a greater charge, by these energies it never takes that charge with the Fermi level in the gap. For a lower form of Se on Cs (3+) and Zr on Se (6+) there is only a rough estimate from PBEsol, by which each would pin the Fermi level later. Interstitial Cs (+) has 6 Se at 3.49 to 3.87 Å.", "n-type limit: 0.35 eV, counted from the conduction-band bottom into the gap. With the Fermi level there, Ac on Zr (−) costs nothing. This is with chemical potentials, counted from the elements at 0 K, of −1.57 eV for Cs, −3.44 eV for Ac, −1.61 eV for Zr and −1.70 eV for Se, in equilibrium with solid CsAcSe₂ from Alexandria, solid Ac₂ZrSe₅ (structure by analogy), solid Cs₂ZrSe₃ from the Materials Project and solid CsZr₂Se₄ from our own calculations. The limit depends on how stable solid Ac₂ZrSe₅ and solid CsZr₂Se₄ really are, for which only a predicted structure was used.", "In that growth, with the Fermi level at the conduction-band bottom, the formation energies, in the order in which the acceptors would pin it, are −0.35 eV for Ac on Zr (−), −0.08 eV for Cs on Ac (2−), −0.01 eV for the Cs vacancy (−), 0.13 eV for the Ac vacancy (3−), 1.73 eV for Se on Ac (5−), 1.47 eV for the Zr vacancy (4−), 1.72 eV for Se on Ac (4−, spin 1/2), 1.33 eV for Se on Cs (3−), 1.13 eV for interstitial Se (2−), 1.71 eV for Se on Ac (3−), 4.18 eV for Se on Zr (6−), 3.72 eV for Se on Zr (5−, spin 1/2), 3.02 eV for Se on Zr (4−), 1.59 eV for Se on Cs (2−, spin 1/2), 1.68 eV for the Ac vacancy (2−, spin 1/2), 2.69 eV for the Zr vacancy (3−, spin 1/2), 3.79 eV for Se on Zr (3−, spin 1/2), 2.69 eV for Se on Ac (2−, spin 1/2), 1.49 eV for interstitial Se (−, spin 1/2), 1.83 eV for Cs on Ac (−, spin 1/2), 2.11 eV for Se on Cs (−), 4.30 eV for Se on Zr (2−), 7.74 eV for Ac on Se (3−), 7.23 eV for Zr on Se (2−), 3.85 eV for Se on Ac (−), 5.42 eV for Se on Zr (−, spin 1/2), 5.75 eV for Ac on Se (−, spin 1) and 6.33 eV for Zr on Se (−, spin 1/2). Where a defect costs more at a greater charge, by these energies it never takes that charge with the Fermi level in the gap. Ac on Zr (−) has 6 Se at 3.08 Å, where Zr had 6 Se at 2.74 Å.", "Se on Zr (2+) and Se on Zr (+) are left out, since each doesn't hold that charge here, and takes electrons from the valence band or from distant atoms. Interstitial Ac (2+), the Se vacancy (2−), the Se vacancy (−), Cs on Se (−), Ac on Se (2−), Zr on Se (4−) and Zr on Se (3−) are left out, since each doesn't hold that charge here, and gives electrons to the conduction band or to distant atoms. Whether a defect holds a charge was tested only in PBEsol or r²SCAN, so a state that is left out might be held with the Fermi level between r²SCAN's band edge and HSE06's. A hole or an electron in a wide orbital that is made of a band's own states is taken to move with that band's edge from r²SCAN to HSE06. The formation energies above include that change, which is 0.27 eV for Se on Cs (2+, spin 1/2), 0.23 eV for Ac on Se (+, spin 1), 0.27 eV for Zr on Ac (2+, spin 1/2), 0.23 eV for Ac on Se (−, spin 1), 1.36 eV for Ac on Se (3−) and 0.45 eV for Zr on Se (2−)."]}, "run_times": {"this_property": ["Our DFT code, r²SCAN single point, 2 runs (11 atoms): 26 s (3×3×3 k-mesh) and 26 s (100 k-points) on 4 vCPUs.", "Our DFT code, r²SCAN single point with band energies (11 atoms, 3×3×3 k-mesh, bands at 77 k-points): 9 s on 16 vCPUs (AMD EPYC).", "Our DFT code, r²SCAN single point with band energies, 2 runs (11 atoms): 16 s (3×3×3 k-mesh, bands at 10 k-points) and 47 s (48 k-points, bands at 4 k-points) on 4 vCPUs.", "Our DFT code, HSE06 single point with band energies (11 atoms, 3×3×3 k-mesh, bands at 3 k-points): 99 s on 32 vCPUs (AMD EPYC).", "Our DFT code, r²SCAN DFPT Γ-point phonons, permittivity and Born charges with their ground state (11 atoms, 45 k-points, 144-point k-mesh for the field's response in a reduced basis): 19 min on 16 vCPUs (Intel Xeon).", "pydefect, finite-size charge corrections, 212 runs: 1 to 4 s each on 4 vCPUs, summing to 8.2 min.", "Its runs, timed or not, include those on the perfect crystal, and any on an element, but not those behind its hull of competing phases."]}}